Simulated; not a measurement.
{"formula": "Mg2ZnIn8", "space_group": "P4/mmm", "property": "electric field gradients and quadrupole couplings", "method": {"name": "r²SCAN", "program": "dft", "known_error": "In our tests on 74 crystals, 83 quadrupole couplings of various elements lay typically 10% from the measured ones, and within 25% four times in five, though small ones can be far off."}, "notes": ["The gradients are for atoms at rest. Vzz is the tensor's principal value of largest size. A coupling is the size of eQVzz/h, for the isotope's tabulated quadrupole moment Q (Stone, IAEA, INDC(NDS)-0833, 2021). A site's number counts its element's sites in the structure's order.", "Spin–orbit coupling is left out, which can move the gradients at and beside In. In our tests it moved some heavy elements' by next to nothing, and Bi's in Bi₂Se₃ by over half."], "caution": "Some of these results are doubtful; see the notes after them.", "structure": {"cell": {"a": 4.56, "c": 12.791}, "sites": [["Mg", "2g", 0, 0, 0.3241], ["Zn", "1a", 0, 0, 0], ["In", "2e", 0, 0.5, 0.5], ["In", "2h", 0.5, 0.5, 0.3142], ["In", "4i", 0, 0.5, 0.1371]], "relaxed_in": "r²SCAN", "starting_structure": "a calculated one from the Alexandria database"}, "values": {"sites": {"Mg": {"Vzz_1e21_V_per_m2": 0.19, "asymmetry": 0.0, "isotope": "25Mg", "quadrupole_coupling_size_MHz": 0.903, "highest_NQR_line_MHz": 0.271}, "Zn": {"Vzz_1e21_V_per_m2": null}, "In1": {"Vzz_1e21_V_per_m2": 3.74, "asymmetry": 0.68, "Vzz_axis": "at right angles to c", "isotope": "115In", "quadrupole_coupling_size_MHz": 69.8, "highest_NQR_line_MHz": 11.2}, "In2": {"Vzz_1e21_V_per_m2": 3.84, "asymmetry": 0.0, "Vzz_axis": "along c", "isotope": "115In", "quadrupole_coupling_size_MHz": 71.8, "highest_NQR_line_MHz": 12.0}, "In3": {"Vzz_1e21_V_per_m2": -4.87, "asymmetry": 0.93, "Vzz_axis": "at right angles to c", "isotope": "115In", "quadrupole_coupling_size_MHz": 90.8, "highest_NQR_line_MHz": 14.0}}}, "ground_state": {"method": "r²SCAN", "program": "dft", "energy_above_hull_meV_per_atom": 37, "magnetic_order": "none"}, "notes_on_the_results": {"notes": ["In 10²¹ V/m², Vzz comes out as +0.19 (asymmetry 0.00) at Zn. That isn't given as a value, since it changes much with the k-points.", "At In1, a coarser mesh of k-points changes the gradient by 11%.", "By Löwdin's projections, In1's p orbital along the axis of Vzz holds 0.60 electrons, and the two across it 0.77 each on average; In2's p orbital along the axis of Vzz holds 0.61 electrons, and the two across it 0.79 each on average; In3's p orbital along the axis of Vzz holds 0.80 electrons, and the two across it 0.66 each on average. These counts move charge from anions to cations, so they compare only between sites with like neighbours, and to about 0.03 electron. In our tests an imbalance of under 0.2 electron followed the gradient poorly.", "At Mg, a coarser mesh of k-points may change the gradient by up to a quarter, or by 0.04 × 10²¹ V/m² where it is small.", "Where the asymmetry is near 1, Vzz's sign and axis say little."]}, "run_times": {"this_property": ["r²SCAN single point with electric field gradients (11 atoms, 726 k-points): 11 s on 16 vCPUs (AMD EPYC).", "r²SCAN single point with electric field gradients (11 atoms, 324 k-points): 12 s on 4 vCPUs (AMD EPYC).", "r²SCAN single point (11 atoms, 324 k-points): 20 s on 4 vCPUs (AMD EPYC).", "Together these used 5.1 vCPU-minutes."]}}